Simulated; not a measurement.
{"formula": "Ga2Te2Se", "space_group": "Imm2", "property": "refractive index and optical absorption", "method": {"name": "r²SCAN+rVV10 by independent particles, moved to HSE06's gap, without excitons, local fields, phonons or spin–orbit coupling", "program": "dft", "known_error": "In our tests on 54 crystals with direct gaps over 1.2 eV, it missed the refractive index measured below the gap by 3% on average, while Abbe numbers were about a quarter too high, and absorption near the edge was often only half the measured."}, "notes": ["If p, d or f levels of Te form a band edge, spin–orbit coupling mixes them, which can shrink the spread between polarisations.", "The onsets share the error of HSE06's gap. In our tests on 150 semiconductors to which it gave 1 to 4 eV, HSE06 missed the measured gap by 0.3 eV on average, and was up to about 1 eV too narrow in ionic ones.", "The remaining notes are on the crystal's structure and ground state.", "The gap in r²SCAN+rVV10 is typically 20 to 30% too narrow, by our tests.", "With spin–orbit coupling a gap in r²SCAN+rVV10 is usually too narrow, so it needn't be nearer the real one than the gap without."], "caution": "Some of these results are doubtful; see the notes after them.", "structure": {"cell": {"a": 4.118, "b": 12.163, "c": 5.855}, "sites": [["Ga", "4d", 0, 0.1542, 0], ["Te", "4d", 0, 0.3456, 0.2119], ["Se", "2a", 0, 0, 0.2428]], "relaxed_in": "r²SCAN+rVV10", "starting_structure": "a calculated one, made by putting other elements into a structure from the Materials Project or the Crystallography Open Database and relaxing it with the learned potential PET-OMat"}, "values": {"refractive_index_at_long_wavelengths": 2.89, "electronic_permittivity": 8.33, "refractive_index_at_589_nm": 3.34, "refractive_index_at_589_nm_by_polarisation": {"along a": 3.42, "along b": 3.34, "along c": 3.26}, "birefringence_at_long_wavelengths": 0.066, "birefringence_at_589_nm": 0.158, "abbe_number": null, "onset_of_direct_absorption_at_1_per_μm_eV": 2.05, "onset_above_band_gap_eV": 0.15, "onset_of_direct_absorption_at_10_per_μm_eV": 2.66, "direct_absorption_at_589_nm_per_μm": 1.4, "efficiency_of_an_ideal_solar_cell_0.5_μm_thick_by_direct_absorption_percent": 19.3}, "ground_state": {"method": "r²SCAN+rVV10", "program": "dft", "energy_above_hull_meV_per_atom": 17, "magnetic_order": "none"}, "notes_on_the_results": {"notes": ["Every transition is moved up by 0.46 eV, which makes the least direct gap 1.98 eV, as in HSE06. The band gap in HSE06 is 1.90 eV, and without phonons nothing is absorbed between the two.", "The transition across r²SCAN+rVV10's least direct gap, at Γ, is allowed: its Kane energy 2|p|²/m is 2.60 eV, as a mean over polarisations (7.8 along a, 0.00 along b and 0.00 along c).", "Some polarisation reaches 1 per μm at 2.00 eV, and at 2.38 eV all of them do, a spread of 0.38 eV. By axis, it is first reached at 2.00 eV along a, 2.31 eV along b and 2.38 eV along c.", "Up to 9 eV, the mean ε₂, smoothed by 0.1 eV, has peaks of 14 at 5.0 eV and 11 at 6.1 eV.", "Light of 589 nm lies above the direct gap, so the index there is the real part of a complex one, which we haven't tested and which can change fast with the wavelength. The mean index rises by 0.4265 from 656 to 486 nm, for an Abbe number of 5.5, which doesn't count, since the crystal absorbs at or near those wavelengths.", "Sunlight (AM1.5G) offers 17.0 mA/cm² above the band gap of 1.90 eV, of which a film 500 nm thick on a mirror, with no reflection at its front, absorbs 13.2 by direct transitions. With only the radiative loss of a perfect absorber with that gap, a film's efficiency would be 19.3%.", "Spin–orbit coupling, which is left out, narrows the least direct gap by 0.17 eV, and may move the onsets by as much. The absorption at 589 nm could then be much stronger."]}, "run_times": {"this_property": ["HSE06 single point with band energies (5 atoms, 135 k-points, bands at 6 k-points): 25 s on 16 vCPUs (AMD EPYC).", "r²SCAN+rVV10 single point with independent-particle optics (5 atoms, 120 k-points, 60-point k-mesh for the optics, 64 bands, k·p interpolation between the k-points): 47 s on 4 vCPUs (Intel Xeon).", "r²SCAN+rVV10 single point with independent-particle optics (5 atoms, 120 k-points, 1 k-point for the optics, 11 empty bands): 27 s on 4 vCPUs (Intel Xeon).", "Together these used 12 vCPU-minutes."]}}